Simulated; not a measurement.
{"formula": "C16H12N2O", "space_group": "P-1", "property": "refractive index and optical absorption", "method": {"name": "r²SCAN+rVV10 by independent particles, moved to HSE06's gap, without excitons, local fields, phonons or spin–orbit coupling", "program": "dft", "known_error": "In our tests on three crystals of molecules or rare-gas atoms the refractive index was 6 to 9% too high, partly because their relaxed cells are denser than the measured ones."}, "notes": ["Local fields, which are strong in a molecule or a molecular ion, would lower the index most along its bonds, and can halve the birefringence, though they hardly changed a carbonate's.", "The onsets rest on HSE06's gap, which is too narrow in such crystals, and leave out excitons, which lower a real edge and so take back much of that error, or reverse it. In our two tests, that gap lay 0.3 and 0.4 eV above the measured edge of absorption.", "Coordinates of k are in the reciprocal axes of the conventional cell.", "The remaining notes are on the crystal's structure and ground state.", "In a crystal of molecules, the gap in r²SCAN+rVV10 was typically 35 to 45% narrower than by G₀W₀ in our tests."], "values": {"refractive_index_at_long_wavelengths": 1.91, "electronic_permittivity": 3.66, "refractive_index_at_589_nm": 2.0, "refractive_index_at_589_nm_by_polarisation": {"at 22° from a": 1.62, "along c": 1.94, "at 17° from b": 2.37}, "birefringence_at_long_wavelengths": 0.634, "birefringence_at_589_nm": 0.753, "abbe_number": 13, "onset_of_direct_absorption_at_1_per_μm_eV": 3.78, "onset_above_band_gap_eV": 0.06, "onset_of_direct_absorption_at_10_per_μm_eV": 3.84, "direct_absorption_at_589_nm_per_μm": 0, "efficiency_of_an_ideal_solar_cell_0.5_μm_thick_by_direct_absorption_percent": 0.3}, "structure": {"cell": {"a": 3.912, "b": 11.227, "c": 13.583, "alpha": 85.51, "beta": 88.33, "gamma": 84.05}, "sites": [["C", "2i", 0.0105, 0.2849, 0.3494], ["C", "2i", 0.0262, 0.7262, 0.4738], ["C", "2i", 0.0476, 0.7855, 0.0179], ["C", "2i", 0.0547, 0.2973, 0.1649], ["C", "2i", 0.0686, 0.3337, 0.4384], ["C", "2i", 0.1081, 0.6255, 0.9084], ["C", "2i", 0.1201, 0.1389, 0.0554], ["C", "2i", 0.148, 0.8211, 0.646], ["C", "2i", 0.1591, 0.6674, 0.9998], ["C", "2i", 0.1744, 0.1798, 0.1471], ["C", "2i", 0.2235, 0.4503, 0.2577], ["C", "2i", 0.2312, 0.8737, 0.5544], ["C", "2i", 0.3336, 0.548, 0.2549], ["C", "2i", 0.374, 0.1191, 0.7528], ["C", "2i", 0.4391, 0.6589, 0.2503], ["C", "2i", 0.4702, 0.2404, 0.754], ["H", "2i", 0.02, 0.3096, 0.596], ["H", "2i", 0.0925, 0.8171, 0.0893], ["H", "2i", 0.1096, 0.122, 0.7272], ["H", "2i", 0.1913, 0.4157, 0.4391], ["H", "2i", 0.1943, 0.5337, 0.8933], ["H", "2i", 0.2133, 0.0472, 0.0413], ["H", "2i", 0.2058, 0.8642, 0.7109], ["H", "2i", 0.2886, 0.6081, 0.0568], ["H", "2i", 0.3025, 0.1204, 0.2044], ["H", "2i", 0.3212, 0.9065, 0.3644], ["H", "2i", 0.3512, 0.9567, 0.5512], ["H", "2i", 0.3732, 0.0773, 0.8287], ["O", "2i", 0.397, 0.9555, 0.3043], ["N", "2i", 0.108, 0.3427, 0.2591], ["N", "2i", 0.1729, 0.8292, 0.4687]], "relaxed_in": "r²SCAN+rVV10", "starting_structure": "a measured one from the Crystallography Open Database"}, "ground_state": {"method": "r²SCAN+rVV10", "program": "dft", "energy_above_hull_meV_per_atom": 333, "magnetic_order": "none"}, "notes_on_the_results": {"notes": ["Every transition is moved up by 0.73 eV, which makes the least direct gap 3.78 eV, as in HSE06. The band gap in HSE06 is 3.73 eV, and without phonons nothing is absorbed between the two.", "The transition across r²SCAN+rVV10's least direct gap, at a point near k = (0.02, 0.52, 0.25), is allowed: its Kane energy 2|p|²/m is 1.08 eV, as a mean over polarisations.", "Some polarisation reaches 1 per μm at 3.78 eV, and at 4.04 eV all of them do, a spread of 0.25 eV. The first polarisation lies at 39° from b and the last at 34° from a, 89° apart.", "Up to 11 eV, the mean ε₂, smoothed by 0.1 eV, has peaks of 4.0 at 4.1 eV, 5.7 at 5.8 eV and 0.76 at 8.1 eV."]}, "run_times": {"this_property": ["HSE06 single point with band energies (62 atoms, 20 k-points, bands at 7 k-points): 68 s on 32 vCPUs (Intel Xeon).", "r²SCAN+rVV10 single point with independent-particle optics (62 atoms, 28 k-points, 238 bands, k·p interpolation between the k-points): 59 s on 16 vCPUs (Intel Xeon).", "r²SCAN+rVV10 single point with independent-particle optics (62 atoms, 28 k-points, 1 k-point for the optics, 86 empty bands): 45 s on 16 vCPUs (Intel Xeon).", "Together these used 64 vCPU-minutes."]}}